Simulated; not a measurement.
{"material": "amorphous SiO₂/largely crystalline HfO₂ with an oxide layer of Ta, at 3.6×10¹⁴ cations/cm²", "family": "thinner and thicker dipole layers between amorphous silica and largely crystalline hafnia", "design": {"dopant": "Ta", "codopant": null, "share": 50, "cations": 4}, "added_cations_1e14_per_cm2": {"Ta": 3.63}, "method": "Learned potentials made this structure. NEP89 quenched the two films, and PET-MAD relaxed them, and then, with every mass set to 25 u, melted the middle of the stack at 5000 K, held it at 3200 K for 4.5 ps, cooled it to 1400 K in 9 ps and then to 100 K, and relaxed it. r²SCAN at 500 eV (PAW, Γ point, dipole correction) then relaxed it for up to 12 steps, towards 0.12 eV/Å. Atoms tagged 0 stayed where the potentials put them, and those tagged 2 moved as one body. The undoped stacks' and crystalline oxides' values were calculated beforehand in the DFT code, with the same PAW files. A threshold shift is the vacuum step of a blank, which is the same stack with a layer of HfO₂, less this stack's. The blank's layer has as many cations as this one. What HSE06 adds to the blank is taken from a blank with eight. No cell was tested for whether bonds still join the silica to the hafnia.", "check_against_measurements": "At this dose the method failed its check. With La, Al and Y, mean shifts from the blank were 0.165 V off, where predicting no shift gives 0.166, though the three came out in the measured order. From the stack with no layer, which wasn't the check's zero, they were 0.05 V off. The measured values were interpolated or scaled from other doses, and the other elements and quantities are unchecked at this one. Measured with Ta alone, in other stacks: about +0.1 V from a cap of unknown dose (Sato et al., VLSI Symposium 2008).", "limits": "There is no silicon channel, gate metal or fixed charge, and the layer was put at the interface by hand. The potentials have no explicit long-range electrostatics. PET-MAD's energies favour large dipoles more than r²SCAN's do, so it probably exaggerates differences between layers. The slab's free faces can set its gap. The melt's height is fixed by an assumed volume for each oxide, which the added thickness mostly repeats.", "note": "This is one small glass. Its step scatters from glass to glass by 0.6 to 1.2 V, depending on the layer, so only the mean of many is a prediction. A state's shares are as the DFT code divides it among the atoms, and another division would give other shares.", "zero_of_the_shifts": "The blank only adds HfO₂ to HfO₂, which should shift nothing, yet its vacuum step lies 0.21 ± 0.05 V from that of the stack with no layer, for an unknown cause. So the zero of these shifts is unsure by about that much, and those from the blank were mostly more negative than the measured ones.", "threshold_shift_of_all_cells_V": {"mean": -0.264, "standard_error": 0.068, "cells": 128, "mean_from_the_stack_with_no_layer": -0.051}, "r2SCAN": {"vacuum_step_hafnia_less_silica_eV": -0.36, "slab_gap_eV": 3.56, "highest_filled_state_shares": {"Si": 0.0, "O": 0.95, "Hf": 0.05, "Ta": 0.0}, "lowest_empty_state_shares": {"Si": 0.02, "O": 0.36, "Hf": 0.02, "Ta": 0.6}, "threshold_shift_V": -1.446, "largest_force_left_eV_per_angstrom": 0.1, "dopants": {"Ta": {"effective_coordination_number": 4.23, "oxygen_bond_angstrom": 1.884, "share_of_its_oxygens_on_Si": 0.44, "share_of_its_oxygens_on_Hf": 0.5}}, "Si_O_Si_bridges": 43, "oxygens_on_one_Si": 10, "O_O_bonds": 0}, "structure_from_the_learned_potentials": {"cell_angstrom": [10.5, 10.5, 28.0], "elements": "Si O O Si O O Si O O O O O O O O O O O Si Si O Si O O O O Si Si O O Si O O Si Si O Si O Si Si O O O O Si Si O O O O O O O Si Si O O O Si Si Si O O Si O O O Si O O O Si O Hf Hf O Hf O O O Hf O O Hf O O O O O O Hf Hf Hf O O O O Hf O Hf Hf O O Hf Hf O O Hf O Hf Hf O Hf O Hf O Hf O O O O O Hf O O Hf O O O Hf O O O O O O O O O O O Hf O Hf O O O O Ta O O Ta Ta O O O Ta O", "tags": "11011001011100100110111101100100010001010000011110010010001101101000101011122212211221222112121122221112122112222112111122112212112121122122111211111111111111", "positions_angstrom": [[4.452, 9.762, 11.583], [3.716, 6.678, 9.854], [6.627, 9.704, 5.462], [9.939, 0.94, 11.239], [7.418, 4.476, 13.11], [6.718, 4.893, 7.656], [4.509, 2.993, 8.37], [5.908, 2.871, 9.136], [7.6, 8.615, 7.754], [2.711, 2.611, 13.182], [5.54, 5.77, 11.611], [8.662, 8.987, 9.915], [5.556, 5.339, 5.319], [1.045, 4.351, 5.98], [4.196, 9.94, 9.991], [8.348, 3.036, 8.32], [1.243, 9.675, 5.593], [7.391, 4.422, 10.416], [9.765, 6.258, 10.365], [0.204, 8.68, 6.37], [4.738, 8.198, 11.817], [7.183, 0.492, 12.864], [3.083, 10.118, 12.391], [0.281, 7.542, 10.234], [4.457, 6.346, 7.439], [8.432, 0.822, 11.84], [5.048, 7.029, 10.74], [7.862, 9.688, 6.539], [9.864, 2.401, 6.283], [10.459, 4.891, 9.909], [4.021, 10.445, 8.479], [7.293, 3.114, 5.871], [2.915, 6.08, 5.346], [0.463, 3.378, 9.823], [3.371, 5.82, 8.502], [4.822, 3.277, 6.79], [7.117, 3.914, 8.9], [0.189, 10.278, 10.362], [1.555, 5.878, 6.236], [6.451, 4.436, 11.769], [3.652, 4.265, 8.919], [3.831, 10.454, 5.359], [1.917, 5.953, 7.817], [3.85, 1.557, 8.568], [6.113, 4.17, 6.318], [1.326, 2.67, 12.393], [6.232, 7.618, 9.792], [8.734, 4.36, 15.228], [5.683, 0.248, 12.11], [1.891, 1.73, 6.212], [5.171, 9.845, 7.497], [1.676, 3.199, 10.903], [8.015, 0.734, 7.028], [0.844, 2.901, 6.716], [9.019, 9.381, 14.471], [9.223, 9.119, 5.861], [2.683, 10.059, 7.644], [0.941, 3.118, 8.33], [10.269, 8.94, 9.549], [7.682, 7.914, 9.179], [2.395, 0.167, 6.157], [9.289, 6.051, 11.911], [7.669, 9.606, 13.542], [8.362, 2.306, 6.849], [0.611, 1.199, 12.393], [4.749, 7.971, 5.44], [0.517, 7.113, 5.978], [4.431, 6.442, 5.825], [8.564, 6.543, 9.282], [0.293, 8.938, 7.977], [9.88, 2.285, 10.338], [5.069, 9.499, 5.898], [2.595, 4.154, 18.545], [6.559, 2.155, 18.539], [9.322, 0.664, 17.32], [3.884, 9.234, 20.861], [5.001, 7.485, 21.15], [6.366, 0.482, 22.623], [2.576, 7.497, 18.94], [3.882, 5.739, 20.862], [4.999, 0.484, 21.148], [2.269, 7.779, 14.095], [4.869, 3.588, 14.664], [7.665, 9.228, 22.251], [3.884, 2.236, 20.86], [10.45, 7.384, 19.001], [9.134, 5.731, 20.862], [6.41, 2.228, 20.664], [8.809, 0.478, 22.673], [9.035, 7.945, 15.191], [9.289, 4.069, 17.456], [2.416, 9.232, 22.255], [1.514, 5.88, 18.666], [3.56, 3.986, 22.674], [6.799, 1.78, 13.826], [8.324, 5.891, 17.595], [8.809, 3.977, 22.672], [4.999, 3.987, 21.148], [8.814, 7.48, 22.679], [7.661, 2.227, 22.248], [3.862, 0.572, 16.543], [9.03, 0.185, 15.406], [7.764, 8.454, 17.713], [2.413, 2.234, 22.25], [9.372, 7.586, 17.156], [1.117, 3.985, 22.624], [9.136, 9.228, 20.861], [1.414, 9.113, 18.562], [4.984, 9.528, 16.924], [10.253, 7.48, 21.153], [10.249, 3.979, 21.149], [1.164, 9.223, 20.671], [7.664, 5.729, 22.251], [6.034, 4.779, 16.634], [6.172, 9.272, 18.474], [3.565, 7.487, 22.681], [1.474, 2.232, 18.466], [0.085, 0.655, 19.059], [5.362, 2.184, 16.834], [5.206, 0.602, 19.071], [6.412, 9.226, 20.667], [6.372, 7.48, 22.624], [4.066, 3.914, 17.096], [5.182, 3.993, 18.922], [6.367, 3.983, 22.622], [2.413, 5.735, 22.254], [7.788, 3.841, 18.872], [1.16, 2.228, 20.666], [0.35, 5.618, 16.86], [6.875, 3.388, 15.331], [6.412, 5.73, 20.666], [4.423, 0.839, 14.582], [1.162, 5.728, 20.668], [0.008, 2.347, 17.085], [1.505, 7.852, 16.692], [3.56, 0.486, 22.672], [9.133, 2.227, 20.858], [10.294, 9.418, 17.337], [1.122, 7.479, 22.629], [1.118, 0.484, 22.623], [2.47, 0.275, 18.123], [6.569, 5.574, 18.528], [7.939, 2.485, 16.791], [10.25, 0.479, 21.149], [0.069, 4.03, 19.027], [0.091, 3.59, 12.985], [3.05, 5.454, 16.107], [5.557, 7.342, 18.964], [1.8, 9.54, 13.735], [0.277, 5.945, 14.244], [2.183, 10.342, 15.281], [1.657, 6.504, 15.5], [9.424, 4.941, 13.494], [7.678, 0.479, 18.45], [2.805, 2.39, 16.814], [10.419, 9.397, 13.548], [4.583, 2.267, 13.444], [5.446, 3.175, 11.92]]}, "structure_after_r2SCAN": {"cell_angstrom": [10.5, 10.5, 28.0], "elements": "Si O O Si O O Si O O O O O O O O O O O Si Si O Si O O O O Si Si O O Si O O Si Si O Si O Si Si O O O O Si Si O O O O O O O Si Si O O O Si Si Si O O Si O O O Si O O O Si O Hf Hf O Hf O O O Hf O O Hf O O O O O O Hf Hf Hf O O O O Hf O Hf Hf O O Hf Hf O O Hf O Hf Hf O Hf O Hf O Hf O O O O O Hf O O Hf O O O Hf O O O O O O O O O O O Hf O Hf O O O O Ta O O Ta Ta O O O Ta O", "tags": "11011001011100100110111101100100010001010000011110010010001101101000101011122212211221222112121122221112122112222112111122112212112121122122111211111111111111", "positions_angstrom": [[4.565, 9.793, 11.548], [3.744, 6.672, 9.854], [6.627, 9.704, 5.462], [10.043, 0.98, 11.222], [7.509, 4.494, 13.071], [6.718, 4.893, 7.656], [4.509, 2.993, 8.37], [5.908, 2.876, 9.133], [7.6, 8.615, 7.754], [2.776, 2.735, 13.187], [5.583, 5.786, 11.623], [8.687, 8.998, 9.918], [5.556, 5.339, 5.319], [1.045, 4.351, 5.98], [4.259, 9.923, 9.962], [8.348, 3.036, 8.32], [1.243, 9.675, 5.593], [7.427, 4.464, 10.382], [9.812, 6.307, 10.322], [0.204, 8.68, 6.37], [4.763, 8.217, 11.802], [7.289, 0.509, 12.811], [3.237, 10.292, 12.334], [0.335, 7.581, 10.217], [4.457, 6.346, 7.439], [8.548, 0.85, 11.808], [5.075, 7.034, 10.744], [7.862, 9.688, 6.539], [9.864, 2.401, 6.283], [10.522, 4.939, 9.902], [4.021, 10.445, 8.479], [7.293, 3.114, 5.871], [2.915, 6.08, 5.346], [0.521, 3.426, 9.826], [3.371, 5.82, 8.502], [4.822, 3.277, 6.79], [7.117, 3.914, 8.9], [0.243, 10.32, 10.31], [1.555, 5.878, 6.236], [6.52, 4.467, 11.754], [3.652, 4.265, 8.919], [3.831, 10.454, 5.359], [1.917, 5.953, 7.817], [3.85, 1.557, 8.568], [6.113, 4.17, 6.318], [1.415, 2.748, 12.361], [6.274, 7.598, 9.794], [8.91, 4.555, 15.126], [5.846, 0.217, 12.001], [1.891, 1.73, 6.212], [5.171, 9.845, 7.497], [1.765, 3.263, 10.866], [8.015, 0.734, 7.028], [0.844, 2.901, 6.716], [9.195, 9.431, 14.307], [9.223, 9.119, 5.861], [2.683, 10.059, 7.644], [0.941, 3.118, 8.33], [10.294, 8.969, 9.549], [7.714, 7.921, 9.178], [2.395, 0.167, 6.157], [9.275, 6.157, 11.845], [7.784, 9.61, 13.466], [8.362, 2.306, 6.849], [0.75, 1.253, 12.339], [4.749, 7.971, 5.44], [0.517, 7.113, 5.978], [4.431, 6.442, 5.825], [8.633, 6.573, 9.214], [0.293, 8.938, 7.977], [9.949, 2.334, 10.341], [5.069, 9.499, 5.898], [2.855, 4.335, 18.323], [6.833, 2.308, 18.339], [9.572, 0.793, 17.118], [4.16, 9.388, 20.646], [5.278, 7.64, 20.934], [6.643, 0.637, 22.407], [2.871, 7.644, 18.749], [4.159, 5.893, 20.646], [5.276, 0.638, 20.932], [2.447, 7.938, 13.935], [5.004, 3.692, 14.552], [7.941, 9.382, 22.035], [4.16, 2.391, 20.644], [10.73, 7.541, 18.794], [9.411, 5.886, 20.646], [6.687, 2.383, 20.448], [9.085, 0.632, 22.457], [9.298, 7.97, 14.986], [9.534, 4.216, 17.264], [2.693, 9.387, 22.039], [1.782, 6.047, 18.456], [3.836, 4.14, 22.458], [6.906, 1.811, 13.736], [8.6, 6.07, 17.476], [9.085, 4.131, 22.456], [5.275, 4.141, 20.932], [9.09, 7.634, 22.463], [7.938, 2.382, 22.033], [4.158, 0.695, 16.502], [9.217, 0.245, 15.23], [8.049, 8.686, 17.408], [2.69, 2.389, 22.034], [9.647, 7.739, 16.964], [1.394, 4.139, 22.408], [9.412, 9.382, 20.646], [1.69, 9.246, 18.365], [5.241, 9.599, 16.726], [10.529, 7.634, 20.938], [10.525, 4.134, 20.933], [1.441, 9.377, 20.455], [7.94, 5.883, 22.035], [6.288, 4.918, 16.43], [6.464, 9.417, 18.254], [3.842, 7.641, 22.465], [1.706, 2.394, 18.264], [0.332, 0.823, 18.841], [5.642, 2.332, 16.627], [5.442, 0.761, 18.804], [6.689, 9.38, 20.451], [6.648, 7.634, 22.408], [4.311, 4.059, 16.893], [5.446, 4.133, 18.714], [6.644, 4.137, 22.406], [2.69, 5.889, 22.038], [8.05, 3.99, 18.672], [1.437, 2.382, 20.45], [0.593, 5.721, 16.641], [7.059, 3.49, 15.165], [6.688, 5.884, 20.45], [4.578, 0.914, 14.497], [1.438, 5.883, 20.452], [0.255, 2.488, 16.869], [1.74, 7.919, 16.537], [3.836, 0.64, 22.457], [9.41, 2.382, 20.642], [10.582, 9.562, 17.129], [1.399, 7.634, 22.413], [1.394, 0.639, 22.408], [2.736, 0.423, 18.003], [6.826, 5.722, 18.324], [8.199, 2.614, 16.593], [10.526, 0.633, 20.933], [0.343, 4.17, 18.814], [0.136, 3.633, 12.899], [3.315, 5.585, 15.858], [5.87, 7.502, 18.748], [1.943, 9.702, 13.659], [0.555, 5.99, 14.003], [2.343, 10.454, 15.222], [1.894, 6.604, 15.298], [9.579, 5.073, 13.412], [7.949, 0.634, 18.282], [3.068, 2.519, 16.656], [10.569, 9.485, 13.367], [4.657, 2.349, 13.383], [5.537, 3.184, 11.849]]}, "run_times": ["melt and quench of 2 cells with the learned potential PET-MAD, 64 runs (158 atoms): 1,997 to 5,531 s each on 4 vCPUs (AMD EPYC, Intel Xeon).", "r²SCAN relaxation, 128 runs (158 atoms): 118 to 1,079 s each on 16 vCPUs (AMD EPYC, Intel Xeon).", "HSE06 single point, 4 runs (158 atoms): 459 to 984 s each on 16 vCPUs (AMD EPYC, Intel Xeon)."]}